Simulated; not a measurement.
{"formula": "CeO2", "space_group": "Fm-3m", "property": "the optical frequencies, with the atoms that move in each", "method": {"name": "lattice dynamics at Γ, starting from the crystal as relaxed in HSE06+D3", "program": "our DFT code", "run_in": "HSE06+D3", "as_run": ["Our DFT code calculated the vibrations at Γ by perturbation theory in HSE06+D3, for the relaxed crystal."], "in_general": "The harmonic frequencies at the zone centre of the primitive cell are calculated in the ground state's own method and magnetic order, for a metal or an insulator. They leave out the longitudinal shift, anharmonicity and the rest of the zone, so they can't show that a crystal is stable. Against 15 or more crystals' measurements, r²SCAN's and HSE06's highest frequency was typically 2 or 3% off, more if soft. Our DFT code gives the force constants, or VASP the forces on displaced atoms, from which our own scripts take them. The scripts impose the crystal's symmetry and the acoustic sum rule, and find the modes."}, "notes": ["Our DFT code calculated the vibrations at Γ by perturbation theory in HSE06+D3, for the relaxed crystal."], "structure": {"cell": {"a": 5.356}, "sites": [["Ce", "4a", 0, 0, 0], ["O", "8c", 0.25, 0.25, 0.25]], "relaxed_in": "HSE06+D3", "starting_structure": "a measured one from the Crystallography Open Database"}, "values": {"lowest_optical_vibration_at_Γ_in_cm⁻¹": 285, "highest_vibration_at_Γ_without_the_longitudinal_shift_in_cm⁻¹": 466}, "notes_on_the_results": {"notes": ["Optical vibrations at Γ in cm⁻¹, each with the element that has the largest share of its kinetic energy: 285 (×3, 81% O), 466 (×3, 100% O). In a polar crystal these are the transverse frequencies.", "Each element's frequency in cm⁻¹, if one of its atoms moved in every primitive cell, all in step, with the other atoms held, as a root mean square over sites and directions: Ce 123 and O 376. That leaves out the forces between an atom and its own copies, the nearest 3.8 Å away, so an atom that moved alone could be far faster. The root mean square of all the frequencies at Γ, with the three acoustic ones as zero, is 315 cm⁻¹."]}, "run_times": {"this_calculation": ["Our DFT code, HSE06+D3 DFPT Γ-point phonons with their ground state (3 atoms, 7×7×7 k-mesh): 38 s on 16 vCPUs (Intel Xeon)."]}}